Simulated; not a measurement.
{"formula": "TiV2W", "space_group": "P4/mmm", "property": "optical response and colour of a metal", "method": {"name": "r²SCAN", "program": "dft", "known_error": "In our tests on 21 metals, its reflectance near 633 nm missed the measured one by 4 percentage points in the median, but by 19 to 28 in copper, TiN and AuAl₂, and in an earlier test by 38 in VN."}, "notes": ["The spectrum is that of independent particles, without local fields or spin–orbit coupling. The free electrons' damping isn't calculated, but taken as 0.1 eV. The transitions between bands are smeared by 0.1 eV, and their lifetimes, which would smooth peaks and dips, are left out.", "A reflectance is a flat surface's at normal incidence, and the colour is that of its mirror reflection in daylight. They and ε are means over polarisations. The film is free-standing and has that mean ε, and the sunlight is AM1.5G. The sphere is far smaller than the wavelength, and a value for a range is a mean over photon energy. The dip is the lowest clear local minimum from 390 to 750 nm, and its place is only rough.", "These are the figures of the magnetic order that is given, and can change much with that order. The plasma energy and colour can be far off if the moments are false.", "The lowest plasmon is taken as the first energy at which ε₁ rises through zero with an ε₂ under 2, or under 5 if that zero is sharp. The strongest peak of energy loss can lie far higher. Over 8 eV ε₁ often grazes zero, so the plasmon can be many eV wide, and another zero could have counted. Its energy hasn't been tested against measurement.", "The remaining notes are on the crystal's structure and ground state.", "r²SCAN can give a metal moments that are too large, or that the real one lacks, and can choose the wrong order."], "caution": "The crystal's structure or ground state is in some doubt; see the notes after the results.", "values": {"unscreened_plasma_energy_of_free_electrons_eV": 5.92, "least_unscreened_plasma_energy_over_polarisations_eV": 5.8, "polarisation_of_plasmon_and_onset": "none, as they are those of the mean ε", "lowest_plasmon_eV": 10.8, "interband_onset_eV": null, "reflectance_percent": {"450 nm": 50, "550 nm": 51, "633 nm": 54, "650 nm": 55}, "permittivity_at_633_nm": {"ε1": -0.23, "ε2": 20}, "dip_in_reflectance": {"wavelength_nm": 440, "reflectance_percent": 50}, "interband_ε2": {"0.5 eV": 70, "0.75 eV": 51, "1 eV": 36, "1.25 eV": 23, "1.5 eV": 21, "2 eV": 20, "3 eV": 20, "5 eV": 12}, "plasmonic_quality_−ε1/ε2_at_633_nm": 0.01, "colour_CIELAB": {"L*": 77, "a*": 2, "b*": 1, "C*": 2}, "sunlight_absorbed_by_an_opaque_piece_percent": 38, "daylight_through_a_10_nm_film_percent": 23, "width_of_hyperbolic_range_eV": 0.0, "absorption_of_a_small_sphere_in_water_um2_per_um3": {"400 to 700 nm": 12, "700 to 1350 nm": 5.2}, "mean_interband_ε2_from_800_to_2500_nm": 37}, "structure": {"cell": {"a": 4.368, "c": 3.122}, "sites": [["Ti", "1a", 0, 0, 0], ["V", "2e", 0, 0.5, 0.5], ["W", "1c", 0.5, 0.5, 0]], "relaxed_in": "r²SCAN", "starting_structure": "a calculated one from the Alexandria database"}, "ground_state": {"method": "r²SCAN", "program": "dft", "energy_above_hull_meV_per_atom": 46, "magnetic_order": "ferromagnetic", "kind_of_order_is_decided_in_this_method": false}, "notes_on_the_results": {"notes": ["The free electrons' plasma energy is 5.92 eV (5.8 across c and 6.1 along c). The mean ε₁ first rises through zero at 1.99 eV, but with an ε₂ of 20 that is too damped to count as a plasmon. The lowest zero that is sharp, or has little loss, is the plasmon at 10.80 eV.", "The mean ε₂ of the transitions between bands is already over 1 at 0.3 eV, the lowest energy that is looked at, so no onset is given. A clear window, in which it stays under 1 just above the plasmon, is looked for only where the plasmon lies under 5 eV.", "At 633 nm, by axis, ε is −1.2 + 21i across c and 1.7 + 20i along c. Depending on the polarisation, it reflects 55% across c and 52% along c, a contrast of 3 points.", "The absorption of a small sphere of it in water has no strong, clear peak between 0.5 and 5 eV, but rises to 31 μm² per μm³ by 5 eV. The sphere's plasmon needs ε₁ near −3.5 and a small ε₂.", "From 1.80 eV to 2.08 eV, ε₁ is negative for one polarisation and positive for another, and that is the widest of several such stretches. But to count as hyperbolic it has to be larger in size than ε₂ in both, and no such range is 0.05 eV wide. Within that stretch it comes nearest at 1.92 eV, where ε is −1.5 + 21i across c and 1.4 + 20i along c.", "The remaining notes are on the crystal's structure and ground state.", "Another structure of this formula, one built by analogy with a form of TiWMn₂, in space group Fm-3m, lies 21 meV per atom below the crystal.", "The magnetic order is undecided, since the lowest states are too close to rank with confidence."]}, "run_times": {"this_property": ["r²SCAN single point with independent-particle optics (4 atoms, 4,032 k-points, 2,016-point k-mesh for the optics, 67 bands, k·p interpolation between the k-points, spin-polarised): 2.0 min on 4 vCPUs (Intel Xeon)."]}}